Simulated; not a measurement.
{"formula": "Mg4Rh2SnGe", "space_group": "P-6m2", "property": "optical response and colour of a metal", "method": {"name": "r²SCAN", "program": "dft", "known_error": "In our tests on 21 metals, its reflectance near 633 nm missed the measured one by 4 percentage points in the median, but by 19 to 28 in copper, TiN and AuAl₂, and in an earlier test by 38 in VN."}, "notes": ["The spectrum is that of independent particles, without local fields or spin–orbit coupling. The free electrons' damping isn't calculated, but taken as 0.1 eV. The transitions between bands are smeared by 0.1 eV, and their lifetimes, which would smooth peaks and dips, are left out.", "A reflectance is a flat surface's at normal incidence, and the colour is that of its mirror reflection in daylight. They and ε are means over polarisations. The film is free-standing and has that mean ε, and the sunlight is AM1.5G. The sphere is far smaller than the wavelength, and a value for a range is a mean over photon energy. The dip is the lowest clear local minimum from 390 to 750 nm, and its place is only rough.", "The lowest plasmon is taken as the first energy at which ε₁ rises through zero with an ε₂ under 2, or under 5 if that zero is sharp. The strongest peak of energy loss can lie far higher. Over 8 eV ε₁ often grazes zero, so the plasmon can be many eV wide, and another zero could have counted. Its energy hasn't been tested against measurement."], "structure": {"cell": {"a": 4.41, "c": 8.693}, "sites": [["Mg", "2g", 0, 0, 0.3336], ["Mg", "2h", "1/3", "2/3", 0.1739], ["Rh", "1a", 0, 0, 0], ["Rh", "1d", "1/3", "2/3", 0.5], ["Sn", "1e", "2/3", "1/3", 0], ["Ge", "1f", "2/3", "1/3", 0.5]], "relaxed_in": "r²SCAN", "starting_structure": "a calculated one from the Open Quantum Materials Database"}, "values": {"unscreened_plasma_energy_of_free_electrons_eV": 5.06, "least_unscreened_plasma_energy_over_polarisations_eV": 1.96, "polarisation_of_plasmon_and_onset": "across c", "lowest_plasmon_eV": 14.31, "interband_onset_eV": null, "reflectance_percent": {"450 nm": 44, "550 nm": 53, "633 nm": 56, "650 nm": 56}, "permittivity_at_633_nm": {"ε1": -1.9, "ε2": 15}, "dip_in_reflectance": {"wavelength_nm": 390, "reflectance_percent": 35}, "interband_ε2": {"0.5 eV": 23, "0.75 eV": 22, "1 eV": 17, "1.25 eV": 13, "1.5 eV": 14, "2 eV": 14, "3 eV": 7.9, "5 eV": 8.0}, "plasmonic_quality_−ε1/ε2_at_633_nm": 0.13, "colour_CIELAB": {"L*": 78, "a*": 1, "b*": 9, "C*": 9}, "sunlight_absorbed_by_an_opaque_piece_percent": 44, "daylight_through_a_10_nm_film_percent": 36, "width_of_hyperbolic_range_eV": 0.58, "absorption_of_a_small_sphere_in_water_um2_per_um3": {"400 to 700 nm": 21, "700 to 1350 nm": 4.8}, "mean_interband_ε2_from_800_to_2500_nm": 18}, "ground_state": {"method": "r²SCAN", "program": "dft", "energy_above_hull_meV_per_atom": 28, "magnetic_order": "none"}, "notes_on_the_results": {"notes": ["The free electrons' plasma energy is 5.06 eV (6.0 across c and 2.0 along c). The plasmon is given for light polarised across c, where the crystal conducts best. That polarisation's ε₁ first rises through zero at 3.06 eV, but with an ε₂ of 6.9 that is too damped to count as a plasmon. The lowest zero that is sharp, or has little loss, is the plasmon at 14.31 eV.", "Up to 8 eV, the mean ε₂ of the transitions between bands has local peaks of 26 at 0.6 eV, 16 at 1.8 eV and 13 at 3.7 eV. For light polarised across c, the ε₂ of the transitions between bands is already over 1 at 0.3 eV, the lowest energy that is looked at, so no onset is given. A clear window, in which it stays under 1 just above the plasmon, is looked for only where the plasmon lies under 5 eV.", "At 633 nm, by axis, ε is −8.4 + 15i across c and 11 + 14i along c. Depending on the polarisation, it reflects 62% across c and 43% along c, a contrast of 20 points by the unrounded values.", "Between 0.5 and 5 eV, a small sphere of it in water absorbs with its most prominent peak at 2.97 eV, where its cross-section for each volume is 32 μm² per μm³ and ε is −0.86 + 7.3i for the polarisation that absorbs most. By 5 eV that cross-section has risen further, to 57. The sphere's plasmon needs ε₁ near −3.5 and a small ε₂.", "From 0.63 eV to 1.21 eV the crystal is hyperbolic: ε₁ is negative for one polarisation and positive for another, and in both larger in size than ε₂. The loss matters least at 0.74 eV, where ε is −51 + 40i across c and 7.6 + 5.9i along c. Its lower end is set by the positive ε₁, and just beyond it ε is 6.6 + 6.6i along c. Its upper end is set by the negative ε₁, and just beyond it ε is −19 + 19i across c."]}, "run_times": {"this_property": ["r²SCAN single point with independent-particle optics (8 atoms, 500 k-points, 106 bands, k·p interpolation between the k-points): 62 s on 4 vCPUs (AMD EPYC)."]}}